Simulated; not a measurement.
{"formula": "BaPt2P3", "space_group": "P2_1/c", "property": "point defect", "of": {"defect": "C on P's site", "site": ["P", "4e", 0.4551, 0.1522, 0.1746]}, "method": {"name": "HSE06 supercell at one k-point, with the atoms held where r²SCAN left them after a search in PBEsol, and corrected for its size", "program": "VASP 6.6.1, with our DFT code for the band gap and the permittivities, and pydefect 0.10.1 for the correction", "known_error": "Only two deep acceptors' levels were checked, which were 0.06 and 0.13 eV deeper than measured."}, "notes": ["Only the nearest neighbours are listed, so longer bonds may be left out."], "caution": "Some of these results are doubtful; see the notes after them.", "values": {"host_band_gap_eV": 0.47}, "structure": {"cell": {"a": 8.365, "b": 5.802, "c": 11.7, "beta": 106.78}, "sites": [["Ba", "4e", 0.2403, 0.0861, 0.3521], ["Pt", "2a", 0, 0, 0], ["Pt", "2b", 0.5, 0, 0], ["Pt", "4e", 0.3384, 0.5161, 0.1613], ["P", "4e", 0.0693, 0.1207, 0.5699], ["P", "4e", 0.2757, 0.6158, 0.5829], ["P", "4e", 0.4551, 0.1522, 0.1746]], "relaxed_in": "r²SCAN", "starting_structure": "a calculated one from the Materials Project"}, "ground_state": {"method": "r²SCAN", "program": "our DFT code", "energy_above_hull_meV_per_atom": 0, "magnetic_order": "none"}, "notes_on_the_results": {"notes": ["Charges from +1 to −1 were calculated, in a supercell of 48 atoms whose images lie 10.2 Å apart. There, at one mean-value k-point, away from Γ, VASP relaxed eleven defect structures with PBEsol, and then, with r²SCAN, the best at each charge that the defect held. A relaxation stops, often at its first step in the second functional, once it is predicted to gain under 4 meV more in the first or 8 meV in the second, and that gain is counted. One that runs out of steps may have up to 50 meV left. The size correction (after Kumagai and Oba) uses a static permittivity of 20 to 36 by axis. Of three sites it is on the one that is lowest at a charge of −1, by 0.11 and 0.38 eV in PBEsol. Its other charges were started only there, and on another site its levels may differ.", "VASP then ran HSE06 on two of the defect's structures and on the perfect cell, with the atoms held. Those are the states that were stable in r²SCAN or might become so, and the hybrid hasn't tested any other charge. The valence-band top is the perfect cell's highest level, moved by r²SCAN's step from its k-point to the true top, and the gap of 0.5 eV is HSE06's by our DFT code. These values leave out spin–orbit coupling, which hardly changes the ground state's gap.", "As the Fermi level rises through the gap, the defect's charge seems to go from +1 to −1. (+1/−1) isn't settled: at a charge of 0, not every starting structure settled in the search for a distortion that traps its electron. Whatever that state's energy, the charges +1 and −1 cross 0.29 eV above the valence-band top and 0.18 eV below the conduction-band bottom, so the donor level is at least that deep. The charge of −1 may not be stable at all, since the state at a charge of 0 may lie lower.", "Counting from the valence-band top, the study from r²SCAN's energies, in the same gap, has (+1/−1) unsettled at 0.34 eV.", "At a charge of −1, it has 1 P at 1.88 Å and 3 Pt at 2.18 Å, where P had 1 P at 2.21 Å and 3 Pt at 2.31 to 2.35 Å. At a charge of +1, it has 1 P at 1.87 Å and 3 Pt at 2.16 to 2.18 Å, where P had 1 P at 2.21 Å and 3 Pt at 2.31 to 2.35 Å.", "Not every starting structure settled in the search for a distortion that traps an electron at a charge of +1, so a lower state at a charge of 0 may have been missed.", "The remaining notes are on the crystal's structure and ground state.", "In r²SCAN, a gap as narrow as this crystal's is often half the real one, or less."]}, "run_times": {"this_property": ["Our DFT code, r²SCAN single point (24 atoms, 18 k-points): 16 s on 4 vCPUs (AMD EPYC).", "Our DFT code, HSE06 single point with band energies, 3 runs (24 atoms, 36 k-points): from 7.2 min (bands at 6 k-points) to 9.8 min (bands at 14 k-points) on 32 vCPUs (AMD EPYC), summing to 27 min.", "Our DFT code, r²SCAN single point with band energies (24 atoms, 36 k-points, bands at 4 k-points): 9 s on 16 vCPUs (AMD EPYC).", "Our DFT code, r²SCAN DFPT Γ-point phonons, permittivity and Born charges with their ground state (24 atoms, 80 k-points, further k-points of its own for the field's response): 12 min on 16 vCPUs (AMD EPYC).", "pydefect, finite-size charge corrections, 12 runs: 2 to 4 s each on 4 vCPUs, summing to 29 s.", "Its runs, timed or not, include those on the perfect crystal, and the semilocal search for the defect's structures."]}}